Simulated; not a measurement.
{"formula": "La3AlO6", "space_group": "Cmc2_1", "property": "point defect", "of": {"defect": "Cl on O's site", "site": ["O", "4a", 0, 0.4487, 0.6876]}, "method": {"name": "r²SCAN supercell at one k-point, searched from several starting structures in PBEsol, corrected for its size, and set against HSE06's band edges", "program": "VASP 6.6.1, with our DFT code for the band edges and the permittivity, and pydefect 0.10.1 for the correction", "known_error": "Twenty donors' levels were 0.15 eV from measured ones on average, but the seven deeper than 0.1 eV were 0.4 off and the worst 1.4; formation energies were 0.5 eV off for Schottky and Frenkel pairs, nearly all in halides, and a like calculation of neutral oxygen vacancies was 0.8 eV off."}, "notes": ["The remaining notes are on the crystal's structure and ground state.", "The gap in r²SCAN is typically 20 to 30% too narrow, by our tests."], "caution": "Some of these results are doubtful; see the notes after them.", "values": {"host_band_gap_eV": 5.8, "stable_charges": [1, -1], "further_charges_may_be_stable": true, "transition_levels": [{"charges": "+1/-1", "above_valence_band_eV": 4.91, "below_conduction_band_eV": 0.89}], "formation_energy_with_fermi_level_at_valence_band_top_eV": {"+1": -2.43, "0": 2.52, "-1": 7.4}, "formation_energy_with_fermi_level_in_mid_gap_eV": 0.47, "growth_for_these_energies": {"favours_the_defect": "most", "chemical_potentials_from_elements_at_0_K_eV": {"Cl": -4.14, "O": -5.63}, "in_equilibrium_with": ["the phases into which the crystal would decompose, in its place", "solid La₂O₃ from the Materials Project", "solid LaAlO₃ from the Materials Project", "solid LaAl₂ from the Materials Project", "solid LaOCl from the Materials Project"]}, "capture_of_a_carrier": {"charge_before": -1, "captures": "hole", "zero_phonon_line_eV": 4.88, "relaxation_energy_eV": 1.05, "mean_phonon_energy_meV": 60, "huang_rhys_factor": 17.6, "classical_barrier_to_nonradiative_capture_eV": 3.46, "emission_peak_if_radiative_eV": 3.82, "emission_width_at_300_K_eV": 0.65}}, "structure": {"cell": {"a": 9.367, "b": 11.782, "c": 5.637}, "sites": [["La", "4a", 0, 0.1062, 0], ["La", "8b", 0.1929, 0.3924, 0.0357], ["Al", "4a", 0, 0.307, 0.5763], ["O", "4a", 0, 0.2875, 0.2642], ["O", "4a", 0, 0.4487, 0.6876], ["O", "8b", 0.147, 0.2418, 0.726], ["O", "8b", 0.159, 0.0107, 0.2715]], "relaxed_in": "r²SCAN", "starting_structure": "a calculated one from the Materials Project"}, "ground_state": {"method": "r²SCAN", "program": "our DFT code", "energy_above_hull_meV_per_atom": 23, "magnetic_order": "none"}, "notes_on_the_results": {"notes": ["Charges from +1 to −1 were calculated, in a supercell of 80 atoms whose images lie 10.9 Å apart. There, at one mean-value k-point, away from Γ, VASP relaxed 13 defect structures with PBEsol, and then, with r²SCAN, the best at each charge that the defect held. A relaxation stops, often at its first step in the second functional, once it is predicted to gain under 4 meV more in the first or 8 meV in the second, and that gain is counted. One that runs out of steps may have up to 50 meV left. The size correction (after Kumagai and Oba) uses a static permittivity of 16.1 to 18.8 by axis. Of three sites it is on the one that is lowest at a charge of +1, by 0.35 and 0.88 eV in PBEsol. Its other charges were started only there, and on another site its levels may differ. Of the four sites that O has, only three were calculated.", "Aligned by the mean electrostatic potential, HSE06's valence-band top lies 0.68 eV below r²SCAN's, and its conduction-band bottom 0.38 eV above r²SCAN's, whose gap is 4.73 eV with the supercell's settings. Unless it is said below, a deep level stays put while those edges move, so its depth changes by that edge's shift.", "The level (+1/−1) takes more than one electron at once, but there the charge 0 lies 0.04 eV higher, so near that a negative U isn't shown.", "At a charge of +1, it has 1 Al at 2.24 Å and 4 La at 2.92 to 3.00 Å, where O had 1 Al at 1.78 Å and 4 La at 2.74 Å. At a charge of −1, it has 1 Al at 2.71 Å, 4 La at 2.88 to 2.98 Å and 8 O at 2.91 to 3.27 Å, where O had 1 Al at 1.78 Å, 4 La at 2.74 Å and 8 O at 2.81 to 3.26 Å, and one Al atom has moved 0.9 Å away from the defect's site.", "These energies put the crystal 23 meV per atom above its competing phases of other formulas, which is within the functional's error, so it is taken as level with them, which narrows the chemical potentials' range or fixes them.", "At a charge of −1 the defect can capture a hole from the valence-band top, which frees 4.88 eV. The atoms then move, by 2.3 amu^½ Å in mass-weighted distance, and give 1.05 eV to phonons, so the emission peaks at 3.82 eV. Of that relaxation, 0.22 eV is the correction for the cell's size, mostly for the ions' polarisation beyond it. The motion and its forces are only those within the cell. By the forces that set off that motion, the phonons' mean energy is 60 meV, and so the Huang–Rhys factor is 18. That makes the band 0.59 eV wide at half its height in the cold, and 0.65 eV at 300 K. The two states' parabolas cross 3.5 eV up, which is the classical barrier to capture without light. Any error in HSE06's gap passes into these energies. This capture is at the level (0/−1), 4.88 eV above the valence-band top and 0.92 eV below the conduction-band bottom. That isn't among the levels above, since the state at a charge of 0 misses being stable by 0.04 eV where it comes nearest. In that state, with one unpaired electron and 56% of the atoms' spin on one Al, three O and two La, it has 1 Al at 2.44 Å, 3 O at 2.91 to 2.98 Å and 4 La at 2.92 to 2.99 Å, where O had 1 Al at 1.78 Å, 4 La at 2.74 Å and 3 O at 2.81 to 3.07 Å. Stiff modes rule the phonons' mean energy, so the Huang–Rhys factor is a lower bound. The hole is taken from its band's edge, though by this method it first traps itself in this crystal, by at least 0.56 eV, which would lower the zero-phonon line by as much. In our tests in GaN, this method's emission peaks were 0.15 to 0.9 eV too low.", "Much of the conduction-band bottom lies on La, whose 4f levels r²SCAN misplaces, so the defect's levels are less sure than usual.", "Cl₂ and O₂ are taken as no richer than at 1000 K and 1 bar, and all else is at 0 K. With the Fermi level less than 2.43 eV above the valence-band top its energy is below zero, so it would form until it had pushed the Fermi level back. The supercell's shape and volume were held, and the strain around this Cl reaches its images, so the formation energies may be too high or too low.", "Only the nearest neighbours are listed, so longer bonds may be left out. HSE06 often makes so wide a gap too narrow, by a few tenths of an eV or, in the widest, by over 2 eV, so levels may lie further from one edge or both than is given, and one just inside the true gap may be missed. The edges' error also passes into the formation energies of charged states, and of those with a shallow or localised carrier."]}, "run_times": {"this_property": ["Our DFT code, r²SCAN single point (20 atoms, 32 k-points): 15 s on 4 vCPUs (AMD EPYC).", "Our DFT code, HSE06 single point (20 atoms, 16 k-points): 80 s on 16 vCPUs (AMD EPYC).", "Our DFT code, r²SCAN single point with band energies (20 atoms, 54 k-points, bands at 4 k-points): 22 s on 4 vCPUs (AMD EPYC).", "Our DFT code, r²SCAN DFPT Γ-point phonons, permittivity and Born charges with their ground state (20 atoms, 32 k-points, further k-points of its own for the field's response): 48 s on 16 vCPUs (AMD EPYC).", "pydefect, finite-size charge corrections, 17 runs: 2 to 4 s each on 4 vCPUs (AMD EPYC), summing to 46 s.", "Its runs, timed or not, include those on the perfect crystal, and any on an element, but not those behind its hull of competing phases."]}}